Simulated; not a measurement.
{"formula": "Na3HoCl6", "space_group": "P2_1/c", "property": "electric field gradients and quadrupole couplings", "method": {"name": "r²SCAN+rVV10", "program": "our DFT code", "known_error": "In our tests on 74 crystals, 83 quadrupole couplings of various elements lay typically 10% from the measured ones, and within 25% four times in five, though small ones can be far off."}, "notes": ["The gradients are for atoms at rest. Vzz is the tensor's principal value of largest size. A coupling is the size of eQVzz/h, for the isotope's tabulated quadrupole moment Q (Stone, IAEA, INDC(NDS)-0833, 2021). A site's number counts its element's sites in the structure's order.", "Any hyperfine field from the 4f moments of Ho is left out.", "The remaining notes are on the crystal's structure and ground state.", "Ho is calculated as trivalent, with its 4f electrons held in the core, so their moment and levels are left out. Its PAW file is pslibrary's, regenerated with an added f projector that was set by agreement with VASP.", "The gap in r²SCAN+rVV10 is usually too narrow, but the 4f levels that are left out, above all Pr's and Tb's, can really lie inside a wide gap, and make the real one narrower still."], "caution": "Some of these results are doubtful; see the notes after them.", "values": {"sites": {"Na1": {"Vzz_1e21_V_per_m2": 0.37, "asymmetry": 0.3, "isotope": "23Na", "quadrupole_coupling_size_MHz": 0.92, "highest_NQR_line_MHz": 0.467}, "Na2": {"Vzz_1e21_V_per_m2": -0.55, "asymmetry": 0.82, "isotope": "23Na", "quadrupole_coupling_size_MHz": 1.39, "highest_NQR_line_MHz": 0.768}, "Ho": {"Vzz_1e21_V_per_m2": null}, "Cl1": {"Vzz_1e21_V_per_m2": 2.59, "asymmetry": 0.37, "Vzz_axis": "at 12° to its shortest bond (to Ho)", "isotope": "35Cl", "quadrupole_coupling_size_MHz": 5.12, "highest_NQR_line_MHz": 2.62}, "Cl2": {"Vzz_1e21_V_per_m2": 3.81, "asymmetry": 0.45, "Vzz_axis": "towards a neighbouring Ho", "isotope": "35Cl", "quadrupole_coupling_size_MHz": 7.53, "highest_NQR_line_MHz": 3.89}, "Cl3": {"Vzz_1e21_V_per_m2": -3.14, "asymmetry": 0.89, "Vzz_axis": "at 83° to its shortest bond (to Ho)", "isotope": "35Cl", "quadrupole_coupling_size_MHz": 6.2, "highest_NQR_line_MHz": 3.48}}}, "structure": {"cell": {"a": 6.688, "b": 7.215, "c": 11.913, "beta": 122.94}, "sites": [["Na", "2a", 0, 0, 0], ["Na", "4e", 0.2079, 0.0884, 0.7422], ["Ho", "2d", 0.5, 0, 0.5], ["Cl", "4e", 0.1129, 0.1799, 0.4316], ["Cl", "4e", 0.2529, 0.8074, 0.921], ["Cl", "4e", 0.4052, 0.0614, 0.2583]], "relaxed_in": "r²SCAN+rVV10", "starting_structure": "a measured one from the Crystallography Open Database"}, "ground_state": {"method": "r²SCAN+rVV10", "program": "our DFT code", "energy_above_hull_meV_per_atom": 4, "magnetic_order_without_4f_moments": "none"}, "notes_on_the_results": {"notes": ["In 10²¹ V/m², Vzz comes out as −2.6 (asymmetry 0.72) at Ho. That isn't given as a value, since the 4f electrons are frozen as a round shell, which leaves out their own gradient.", "By Löwdin's projections, Cl1's p orbital along the axis of Vzz holds 1.82 electrons, and the two across it 1.89 each on average; Cl2's p orbital along the axis of Vzz holds 1.82 electrons, and the two across it 1.90 each on average; Cl3's p orbital along the axis of Vzz holds 1.91 electrons, and the two across it 1.85 each on average. These counts move charge from anions to cations, so they compare only between sites with like neighbours, and to about 0.03 electron. In our tests an imbalance of under 0.2 electron followed the gradient poorly.", "Where the asymmetry is near 1, Vzz's sign and axis say little.", "The remaining notes are on the crystal's structure and ground state.", "Its volume ends 5% smaller than in the measured structure from which it began, which is beyond the usual error."]}, "run_times": {"this_property": ["Our DFT code, r²SCAN+rVV10 single point with electric field gradients (20 atoms, 90 k-points): 14 s on 16 vCPUs (AMD EPYC).", "Our DFT code, r²SCAN+rVV10 single point (20 atoms, 90 k-points): 22 s on 16 vCPUs (AMD EPYC).", "Together these used 9.6 vCPU-minutes."]}}